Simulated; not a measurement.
{"property": "capture of carriers at a defect's level", "host": "α-quartz SiO₂", "formula": "SiO2", "space_group": "P3_221", "defect": "S on a site of O next to an interstitial O", "symbol": "S_O–O_i", "level": "(+1/0)", "method": "Every value is calculated by DFT, and not measured, in our plane-wave PAW DFT code. Each is under its method's name: the screened hybrid HSE06; DD-r²SCAN, which is r²SCAN with a share of 1/ε∞ = 0.417 of unscreened exact exchange; the middle-range hybrid HISS; or plain r²SCAN, whose gap is too narrow. The cell has 144 sites, on r²SCAN's lattice, with one mean-value k-point and smooth cutoffs centred on 510 eV (HSE06 and HISS) and 540 eV (DD-r²SCAN and r²SCAN). Each charge's start came from a search of many sites, shapes and spins in r²SCAN and HSE06, on an earlier build. HSE06 relaxed those starts. To find two states that a downhill path joins, one charge's structure is then given the other charge and relaxed. Each method relaxed both states at those spins, and followed each along the line through the minima, with closed shells kept unpolarised. Lower electronic states were searched for at both minima's structures, and not at the other points. The points take a looser SCF tolerance than the default, which moved a test's energy by under 0.2 meV. Where the carrier leaves its orbital on the defect, the difference of the two curves is extended as a straight line. Levels have Kumagai and Oba's correction (Phys. Rev. B 89, 195205), and count from that method's own band edges. The ions beyond the cell are added, as a second vibration that a point charge displaces, to the relaxation energies, Huang–Rhys factors, light, barriers and cross-sections. Cross-sections follow Alkauskas, Yan and Van de Walle (Phys. Rev. B 90, 075202), on each method's anharmonic curves. All take HSE06's electron–phonon coupling with the bands within 26 meV of the edge, uncorrected for the cell's charge, and a point charge's Sommerfeld factor at HSE06's harmonic mean mass. That analysis is by our own code. There is no spin–orbit coupling, dispersion term, vibrational entropy or narrowing of the gap by vibrations.", "lab_check": {"result": "This kind missed most of the marks that were set before it was compared with measurements. Only its levels passed. The figures are HSE06's, mostly for Si, Ge and GaN, and no gate oxide or silicon nitride was checked.", "levels": "Passed in HSE06 and DD-r²SCAN, and missed in the other two. 55 of 57 were found, and missed by 0.13 eV on average (10% of the gap), and by up to 0.67. DD-r²SCAN's missed by 0.13, HISS's by 0.18 and r²SCAN's by 0.28. Differences within a host missed by 0.14 eV, which is 90% of their mean size, though those over 0.2 eV had the right sign in 93% of pairs. The only three in oxides (Ga₂O₃ and ZnO) were all about 0.4 eV too shallow (34 to 71% of their depth). HSE06's gaps of GaN and AlN are 8% too narrow, and the other hybrids' 5 to 16% too wide. Oxides' gaps may be further off.", "relaxation_energies": "Missed. 20 were too large by 0.17 eV on average (53% of the measured mean), as an offset and not a factor, and the other hybrids' were larger still. In GaN about 0.07 eV of that comes from how the measured ones are defined. Changes within a host were good to 28%, and those over 0.1 eV had the right sign in 96% of pairs. Ten phonon energies were 37% too low, largely as they leave out the ions beyond the cell.", "light": "Missed. All 16 energies were too low, by 0.45 eV on average (17%; DD-r²SCAN's missed by 12% and HISS's by 11%) and by up to 1.3 in ZnO, though changes over 0.2 eV within a host all had the right sign. Ten widths in GaN were within 11% on average, but their order was unreliable.", "cross_sections": "Missed badly. 30 of 44 got a value. The 16 that release under three times their relaxation energy were off by a median factor of 10, and by up to 10⁵. The other 14 were off by a median factor of about 6,000, and by up to 10¹⁰ or more, nearly all too low, as were all 7 at attractive centres.", "barriers": "Missed. The cross-sections' own had a value for only 11, which missed by 0.02 eV on average, or as much as their size. Of the 16 classical barriers on the curves, 8 were under 0.1 eV, and the rest were 0.12 to 2.3 eV. So a high barrier or a small cross-section here doesn't show that the real capture is slow."}, "known_error": "A random sample, of 69 levels of 25 defects, was repeated in HSE06 in a cell about twice as large, at one k-point. In gaps over 2 eV the levels moved by 0.3% of the gap on average, the relaxation energies by 1.5% of their mean and the barriers by 5% of theirs. In narrower gaps those were 1.3%, 7% and 27%, the last mostly in a few cases. Cross-sections typically moved under twofold, but at worst by over 10⁵ (in Ge). By the later, fuller set of those repeats, about one in nine distances between the minima, and one in seven Huang–Rhys factors, moved by 10% or more. Searching 26 crossings in all coordinates changed their barriers by about 20% of their mean, and lowered 5 by over 0.1 eV. In a small cell, VASP's HSE06 repeated 172 sums of the two relaxation energies to 0.3% of their mean in the wider gaps, and to 0.5% in the narrower. In one more it ended in another electronic state, and was 55% higher. A barrier that rests on an extended curve is rough. Searching 61 defects again, with three times the random moves, found a lower state at 7 of their 183 stable charges (4%).", "definitions": "Q is the mass-weighted distance along the straight line from the higher charge's minimum (x = 0) to the lower's (x = 1). A charge's relaxation energy is its energy at the other's structure above its own minimum. Its phonon energy is from the cell's curvature along Q about that minimum, and its Huang–Rhys factor counts the phonons in its relaxation. A barrier on the curves is the least classical energy at which the two states meet, with the carrier at its band's edge. Tunnelling or a crossing off the line can make a real activation energy far lower, and a repulsive centre's field adds to it. Marcus's is (released − λ)²/4λ, for the mean relaxation energy λ, where the two are within twofold. A capture is inverted if it releases more than the final charge's relaxation energy. Light's energies are vertical ones, between the level and that band's edge. They're given where they lie in the gap and both charges keep the carrier on the defect, and don't show that it glows. A width is at half height, for a Gaussian. It takes one vibration along the line for all those in the cell, and so is narrower than they would give wherever soft and stiff ones both take part. A cross-section is for direct capture by many phonons alone, into one final structure, and is the coefficient over √(3kT/m), with the density-of-states mass. It leaves out capture through excited or hydrogen-like states, other vibrations, Auger capture and light, so a real one can be far larger. The carrier is taken to be in its band, though many oxides trap holes by themselves. A host's atom between the sites, with an empty site beside it, has sometimes just swung aside by about 1 Å, with its bonds whole. A small v is a vacancy.", "notes_with_values_in_HSE06_unless_they_name_another_method": ["Some of these results are doubtful; see the notes after them."], "band_gap_eV": {"HSE06": 7.82, "DD-r²SCAN": 10.58, "HISS": 8.97, "r²SCAN": 6.61}, "level_above_valence_band_eV": {"HSE06": 2.19, "DD-r²SCAN": 3.84, "HISS": 2.83, "r²SCAN": 1.39}, "distance_between_the_minima_u½Å": {"HSE06": 2.25, "DD-r²SCAN": 2.33, "HISS": 2.29, "r²SCAN": 2.26}, "longest_move_of_an_atom_Å": {"HSE06": 0.16, "DD-r²SCAN": 0.15, "HISS": 0.16, "r²SCAN": 0.15}, "part_of_each_relaxation_energy_from_ions_beyond_the_cell_eV": 0.33, "states": [{"charge": 1, "net_spin_μB": 1, "structure_in_HSE06": "One S lies 0.91 Å from a 2-fold site of O, with 1 O at 1.56 Å and 1 Si at 2.18 Å. Of the host's other atoms, these have drawn apart: Si–O from 1.62 to 2.76 Å.", "relaxation_energy_eV": {"HSE06": 1.14, "DD-r²SCAN": 1.21, "HISS": 1.2, "r²SCAN": 1.05}, "phonon_energy_meV": {"HSE06": 36, "DD-r²SCAN": 36, "HISS": 37, "r²SCAN": 35}, "Huang_Rhys_factor": {"HSE06": 25.0, "DD-r²SCAN": 27.0, "HISS": 26.0, "r²SCAN": 23.0}}, {"charge": 0, "net_spin_μB": 0, "structure_in_HSE06": "One S lies 0.98 Å from a 2-fold site of O, with 1 O at 1.67 Å and 1 Si at 2.06 Å. Of the host's other atoms, these have drawn apart: Si–O from 1.62 to 2.70 Å.", "relaxation_energy_eV": {"HSE06": 1.21, "DD-r²SCAN": 1.26, "HISS": 1.25, "r²SCAN": 1.16}, "phonon_energy_meV": {"HSE06": 39, "DD-r²SCAN": 38, "HISS": 39, "r²SCAN": 37}, "Huang_Rhys_factor": {"HSE06": 25.0, "DD-r²SCAN": 27.0, "HISS": 26.0, "r²SCAN": 25.0}}], "electron_capture": {"reaction": "S_O–O_i(+1) + e⁻ → S_O–O_i(0)", "centre": "attractive", "energy_released_eV": {"HSE06": 5.63, "DD-r²SCAN": 6.74, "HISS": 6.14, "r²SCAN": 5.22}, "barrier_on_the_curves_eV": {"HSE06": "over 2.5", "DD-r²SCAN": "over 2.5", "HISS": "over 2.5", "r²SCAN": "over 2.5"}, "Marcus's_barrier_eV": {"HSE06": "over 2.5", "DD-r²SCAN": "over 2.5", "HISS": "over 2.5", "r²SCAN": "over 2.5"}, "emitted_light_eV": {"HSE06": 4.42, "DD-r²SCAN": 5.48, "HISS": 4.89, "r²SCAN": 4.06}, "its_width_at_0_K_eV": {"HSE06": 0.64, "DD-r²SCAN": 0.65, "HISS": 0.65, "r²SCAN": 0.63}, "absorbed_light_that_frees_the_carrier_eV": {"HSE06": 6.77, "DD-r²SCAN": 7.95, "HISS": 7.34, "r²SCAN": 6.27}, "doubts_on_the_cross_section": "In HSE06 the capture releases over three times its relaxation energy, where one vibration gives far too little, and other routes usually take over. An attractive centre often captures much faster through its hydrogen-like states.", "direct_multiphonon_cross_section_at_300_K_cm²": {"HSE06": "under 1e-24", "DD-r²SCAN": "under 1e-24", "HISS": "under 1e-24", "r²SCAN": "under 1e-24"}, "in_HSE06": {"coupling_eV_per_u½Å": 0.015, "coupling_taken_at": "S_O–O_i(0)", "Sommerfeld_factor_at_300_K": 25.0}}, "hole_capture": {"reaction": "S_O–O_i(0) + h⁺ → S_O–O_i(+1)", "centre": "neutral", "energy_released_eV": {"HSE06": 2.19, "DD-r²SCAN": 3.84, "HISS": 2.83, "r²SCAN": 1.39}, "barrier_rests_on_an_extended_curve_in": "r²SCAN", "barrier_on_the_curves_eV": {"r²SCAN": 0.03}, "Marcus's_barrier_eV": {"HSE06": 0.22, "DD-r²SCAN": 1.38, "HISS": 0.53, "r²SCAN": 0.02}, "emitted_light_eV": {"HSE06": 1.05, "DD-r²SCAN": 2.64, "HISS": 1.63, "r²SCAN": 0.34}, "its_width_at_0_K_eV": {"HSE06": 0.62, "DD-r²SCAN": 0.63, "HISS": 0.63}, "absorbed_light_that_frees_the_carrier_eV": {"HSE06": 3.41, "DD-r²SCAN": 5.1, "HISS": 4.08, "r²SCAN": 2.55}, "direct_multiphonon_cross_section_at_300_K_cm²": {"HSE06": 3.3e-18, "DD-r²SCAN": "under 1e-24", "HISS": 1.4e-20, "r²SCAN": 2.7e-16}, "in_HSE06": {"coupling_eV_per_u½Å": 0.0047, "coupling_taken_at": "S_O–O_i(+1)", "Sommerfeld_factor_at_300_K": 1.0, "coefficient_at_300_K_cm³_per_s": 1.9e-11, "cross_section_cm²": {"150 K": 2.6e-18, "450 K": 5.3e-18}, "its_activation_energy_near_300_K_eV": 0.02}}, "agreement_between_methods": {"the_level_lies": {"in the gap's lower half": "HSE06, DD-r²SCAN, HISS and r²SCAN"}, "the_lower_barrier_on_the_curves_is": {"the hole's": "HSE06, DD-r²SCAN, HISS and r²SCAN"}, "the_electron's_capture_is": {"inverted": "HSE06, DD-r²SCAN, HISS and r²SCAN"}, "the_hole's_capture_is": {"inverted": "HSE06, DD-r²SCAN, HISS and r²SCAN"}, "range_of_λ_among_the_hybrids_as_percent_of_its_mean": 5}, "atoms_in_HSE06": {"orbital_that_takes_the_carrier": "By Löwdin's projections at x = 0.5 and one k-point, which can make like atoms differ, it has 72% on S1 (mostly p) and 16% on O1 (mostly p), and 0% on the half of the atoms that is furthest from the defect.", "bonds_and_near_distances_that_change_most_Å_from_+1_to_0": ["Si1–S1 2.178 → 2.065", "O1–S1 1.564 → 1.669", "Si2–S1 2.737 → 2.669", "Si2–O1 1.682 → 1.625", "Si1–O2 1.582 → 1.609", "Si2–O3 1.581 → 1.602"], "columns": "atom | place at x = 0, in Å from the defect's middle | move to x = 1, in Å | moments at x = 0 and 1, in μB | Bader charges likewise", "nearest_atoms": ["S1 | 0.00 0.00 0.00 | -0.03 -0.06 -0.04 | 0.66 0.00 | 0.58 -0.16", "O1 | -0.35 1.07 1.09 | 0.06 -0.07 0.14 | 0.19 0.00 | -1.39 -1.41", "Si1 | 1.28 1.36 -1.12 | -0.13 -0.05 0.08 | 0.03 0.00 | 3.26 3.24", "Si2 | -1.99 1.24 1.41 | 0.10 -0.02 -0.04 | 0.02 0.00 | 3.33 3.33", "O2 | 2.52 1.61 -0.18 | -0.07 0.02 0.02 | 0.00 0.00 | -1.66 -1.67", "O3 | -1.90 2.37 2.51 | -0.01 -0.01 -0.01 | 0.00 0.00 | -1.66 -1.66"]}, "curves_in_HSE06": {"columns": "x | Q in u½Å | the cell's energy in eV above its own minimum, of S_O–O_i(+1) | of S_O–O_i(0). Brackets mark a point that the curve leaves out, as one charge's electrons are changing their state there or before it, and a dash one that wasn't obtained.", "points": ["-1.85 | -4.15 | 2.587 | 6.539", "-1.34 | -3.01 | 1.392 | 4.548", "-0.87 | -1.96 | 0.595 | 2.968", "-0.42 | -0.94 | 0.138 | 1.735", "0.00 | 0.00 | 0.000 | 0.878", "0.25 | 0.56 | 0.050 | 0.498", "0.50 | 1.12 | 0.202 | 0.223", "0.75 | 1.69 | 0.456 | 0.056", "1.00 | 2.25 | 0.811 | 0.000", "1.40 | 3.14 | 1.576 | 0.143", "1.81 | 4.06 | 2.605 | 0.603", "2.23 | 5.01 | (3.753) | 1.401", "2.67 | 6.00 | – | 2.599"]}, "host_crystal": {"primitive_cell_Å": ["4.9192 0.0000 0.0000", "-2.4596 4.2602 0.0000", "0.0000 0.0000 5.4160"], "supercell_matrix": [[-2, 1, 0], [-2, -3, 0], [2, 1, 2]], "nearest_image_Å": 13, "means_over_directions_in_r²SCAN": {"optical_permittivity": 2.4, "static_permittivity": 4.5, "mean_longitudinal_optical_phonon_meV": 124}, "masses_of_one_band_and_valley_in_HSE06": {"electron": {"density_of_states": 0.49, "harmonic_mean": 0.49}, "hole": {"density_of_states": 4.2, "harmonic_mean": 3.0}}}, "notes_on_the_results": {"notes_with_values_in_HSE06_unless_they_name_another_method": ["This S_O–O_i(+1) lies 0.18 eV above the lowest that was found at that charge, and so is metastable. The level between the two charges' lowest states is at 2.38 eV from the valence band's edge.", "A level that involves a strongly relaxed state can depend on the cell. "]}, "run_times": ["HSE06 relaxation and search for lower electronic states in our DFT code, 4 runs (145 atoms): 17 to 28 s each on one H100.", "HSE06 in our DFT code: both charges' relaxations, the points of both curves, and the searches for lower electronic states (145 atoms): 167 s on one H100.", "HSE06 relaxation of the perfect supercell, and band edges in the primitive cell, in our DFT code (144 atoms): 15 s on one H200.", "HSE06 electron–phonon couplings with the band edges in our DFT code (145 atoms): 122 s on one H100.", "DD-r²SCAN in our DFT code: both charges' relaxations, the points of both curves, and the searches for lower electronic states (145 atoms): 191 s on one H100.", "DD-r²SCAN relaxation of the perfect supercell, and band edges in the primitive cell, in our DFT code (144 atoms): 14 s on one H200.", "HISS in our DFT code: both charges' relaxations, the points of both curves, and the searches for lower electronic states (145 atoms): 186 s on one H100.", "HISS relaxation of the perfect supercell, and band edges in the primitive cell, in our DFT code (144 atoms): 24 s on one H200.", "r²SCAN in our DFT code: both charges' relaxations, the points of both curves, and the searches for lower electronic states (145 atoms): 492 s on 32 vCPUs (Intel Xeon 6975P-C).", "r²SCAN relaxation of the perfect supercell, and band edges in the primitive cell, in our DFT code (144 atoms): 10 s on 32 vCPUs (AMD EPYC)."]}